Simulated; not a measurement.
{"title": "The resistivity that dilute Ta adds to Nb", "method": "Plane-wave PAW DFT in our DFT code, at 570 eV with a Fermi–Dirac smearing of 0.1 eV. In a small cell of 64 sites, r²SCAN relaxed each defect from one or more shaken starts with no symmetry, and the lowest end was searched for lower electronic and magnetic states in each functional but LAK, which is run without spin, and only where r²SCAN finds no moment. A moment that gains under 0.01 eV is dropped. That form, and up to two within 0.2 eV of it, were then relaxed with their symmetry held in a large cell of 216 sites at the crystal's own lattice, which chose between them. The resistivity is that of a lone defect in the infinite metal, to all orders in the large cell's self-consistent potential (on 4×4×4 k-points), and is averaged over its equivalent sites and orientations. One at.% is one defect for each 100 of the crystal's atoms. PBEsol, RPBE and LAK take the same structure, scaled to their own volume of the crystal. It's the cold, dilute limit, with no phonons, clusters or Kondo effect, and with no spin–orbit coupling unless that is named.", "our tests": "In our r²SCAN tests on about ten symmetric defects in six good metals, a denser mesh or a smearing of 0.04 eV changed the resistivity by at most 2%, and a cell of half the size by at most 4% (or 5% for one very weak scatterer). On 28 impurities' places, about twice as many fresh starts of the same kinds found nothing lower by more than about 0.01 eV, but other kinds of start often did. The functionals' spread is no bound on the error. Where H, B, C, N, O, F, P, S, Cl or Ar stands for a host atom, it was also searched from farther off that site. That found a lower form or pair at about one site in five, as their records say. Other guests had that search only in a few roomy hosts. About 600 of the searched sites also had a wider search in VASP, which led to a still lower form or pair at about 4% of them, so some of the rest probably have one too.", "lab check": "This method passed its lab check on elemental metals. The main method differed from the measured residual resistivities of 67 solutes and vacancies, in 12 elemental metals, by 30% on average, where our limit for passing is 35%. The 6 vacancies were off by a factor of 1.6 on average (5 too high), and the 12 solutes in cobalt by a factor of 1.6 on average (11 too low). The worst was a magnetic solute, too low by a factor of 4.9 in r²SCAN, but within a quarter in three other functionals. The main method differed from 6 less certain values, among them Ru's only two, by a factor of 2.3 on average. We found no measurement for Rh, Ir or a compound.", "host": {"formula": "Nb", "structure": "bcc", "space group": "Im-3m (229)", "a, b and c in r²SCAN, Å": [3.304, 3.304, 3.304]}, "defects": [{"defect": "Ta on the Nb site", "the added resistivity in the dilute limit, in µΩ·cm per at.%, as a mean over directions": {"r²SCAN": 0.165, "PBEsol": 0.144, "RPBE": 0.162, "LAK": 0.221}, "the methods' range, as % of their mean": 45, "that resistivity from the small cell, in r²SCAN": {"relaxed": 0.171, "with the host's atoms left on their sites": 0.075, "relaxed, with spin–orbit coupling": 0.217}, "the relaxed defect, in r²SCAN": {"nearest atoms' distances from it, Å (and those of their sites in the perfect crystal)": ["8 Nb at 2.87 (2.86)", "6 Nb at 3.29 (3.30)"], "largest move of a host atom, Å": 0.02, "swelling of the crystal at a fixed number of sites, Å³, from the stress": 0.0, "Bader charge, e": -0.2}, "search": {"starts": 1}, "doubts": ["Some of these results are doubtful; see the notes after them."], "notes_on_the_results": {"doubts": ["Spin–orbit coupling, which these values lack, raises the small cell's by 27%."]}}], "series": ["The resistivity of Ta in place of an atom in conductors for wiring", "The resistivity of foreign atoms on the Nb site of Nb"], "structures, in r²SCAN": {"crystal": {"primitive vectors, Å": [[-1.6522, 1.6522, 1.6522], [1.6522, -1.6522, 1.6522], [1.6522, 1.6522, -1.6522]], "atoms, Å": ["Nb 0 0 0"], "supercell, in primitive vectors": [[6, 0, 0], [0, 6, 0], [0, 0, 6]]}, "Ta on the Nb site": {"place in the crystal, Å": [0.0, 0.0, 0.0], "nearest atoms, from there": ["Ta 0 0 0", "Nb 1.657 1.657 -1.657", "Nb -1.657 -1.657 1.657", "Nb 1.657 -1.657 1.657", "Nb -1.657 1.657 -1.657", "Nb -1.657 1.657 1.657", "Nb 1.657 1.657 1.657", "Nb 1.657 -1.657 -1.657", "Nb -1.657 -1.657 -1.657", "Nb 3.285 0 0", "Nb -3.285 0 0", "Nb 0 3.285 0", "Nb 0 0 3.285", "Nb 0 -3.285 0", "Nb 0 0 -3.285", "Nb 0 -3.306 3.306", "Nb 0 3.306 -3.306", "Nb -3.306 0 3.306", "Nb 3.306 3.306 0", "Nb 3.306 0 3.306", "Nb -3.306 3.306 0", "Nb 0 3.306 3.306", "Nb 0 -3.306 -3.306", "Nb 3.306 0 -3.306", "Nb 3.306 -3.306 0", "Nb -3.306 0 -3.306", "Nb -3.306 -3.306 0"]}}, "run_times": ["r²SCAN relaxation of the perfect crystal in our DFT code (1 atoms): 4 s on 8 vCPUs (AMD EPYC).", "r²SCAN relaxations from several starts, without symmetry, in our DFT code (64 atoms): 347 s on 16 vCPUs (AMD EPYC).", "r²SCAN search for lower electronic states in our DFT code (64 atoms): 390 s on 16 vCPUs (AMD EPYC).", "PBEsol stresses of the perfect crystal, for its volume, in our DFT code (1 atoms): 7 s on 8 vCPUs (AMD EPYC).", "PBEsol search for lower electronic states in our DFT code (64 atoms): 159 s on 16 vCPUs (AMD EPYC).", "RPBE stresses of the perfect crystal, for its volume, in our DFT code (1 atoms): 7 s on 8 vCPUs (AMD EPYC).", "RPBE search for lower electronic states in our DFT code (64 atoms): 184 s on 16 vCPUs (AMD EPYC).", "r²SCAN relaxation in our DFT code (216 atoms): 130 s on 16 vCPUs (AMD EPYC).", "r²SCAN residual resistivity in our DFT code, 3 runs (64 to 216 atoms): 46 to 448 s each on 16 vCPUs (AMD EPYC).", "PBEsol residual resistivity in our DFT code (216 atoms): 342 s on 16 vCPUs (AMD EPYC).", "RPBE residual resistivity in our DFT code (216 atoms): 375 s on 16 vCPUs (AMD EPYC).", "LAK stresses of the perfect crystal, for its volume, in our DFT code (1 atoms): 10 s on 8 vCPUs (AMD EPYC).", "LAK residual resistivity in our DFT code, in which at least one calculation stopped for want of memory: 165 s on 16 vCPUs (AMD EPYC).", "LAK residual resistivity in our DFT code (216 atoms): 36 s on one H200.", "r²SCAN+SOC residual resistivity in our DFT code (64 atoms): 382 s on 16 vCPUs (AMD EPYC).", "r²SCAN single point on the perfect supercell in our DFT code, 2 runs (64 to 216 atoms): 40 to 60 s each on 16 vCPUs (AMD EPYC, Intel Xeon).", "PBEsol single point on the perfect supercell in our DFT code (216 atoms): 57 s on 16 vCPUs (AMD EPYC).", "RPBE single point on the perfect supercell in our DFT code (216 atoms): 57 s on 16 vCPUs (AMD EPYC).", "r²SCAN stresses of the perfect crystal, for its volume, in our DFT code (1 atoms): 8 s on 8 vCPUs (AMD EPYC)."]}